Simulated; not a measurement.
{"formula": "Ba2In7Sn", "space_group": "P-4m2", "property": "orbital make-up of the electronic states", "method": {"name": "r²SCAN, with Löwdin's projections of the states", "program": "our DFT code", "known_error": "In our tests on 61 crystals, our DFT code and VASP agreed within 0.05 eV on a centre and 1 point on a share nine times in ten, but another choice of orbitals often changes a share by 10 to 60% of itself, and typically moves a centre by 0.1 eV, or by 0.3 for an early metal's d and 0.7 for a metal's p."}, "notes": ["Our DFT code projects the states on free atoms' orbitals, made orthogonal by Löwdin's method, and our own script averages over energy, so counts and shares are approximate.", "A shell's centre is the mean energy of the middle 80% of its filled states, over all its element's atoms, and its marks are the means around their 10% and 90% points. Its count includes its share of the bonds, so a formally empty shell has one too.", "Energies are from the Fermi level, and states are counted down to −17 eV. A shell may have gaps between its marks, so its centre is a mean and needn't be a level. Weight in a distant band can pull a mark far out, and the centre too.", "Densities of states are of both spins, and are converged to about 5%, except beside narrow peaks and in dips. Those at the Fermi level are averaged over about 0.1 eV, so beside a steep edge they take in its tail.", "The rest of the states lies in shells that aren't named, such as most elements' outer s, or in no orbital, as between the atoms. Most metals' empty p shells aren't projected on, so their neighbours' counts and shares take in part of that weight.", "The empty d shell of Ba is projected on for the shares, and not for the counts.", "The d shell of Ba is wide enough to take in part of the neighbours' states, so its weight at the Fermi level can be too high.", "These states are calculated without spin–orbit coupling, which would split Ba 5p, In 5p and Sn 5p.", "The remaining notes are on the crystal's structure and ground state.", "r²SCAN puts grey tin, the reference for Sn, about 0.1 eV per atom too far below white tin, the metal (against the real difference in Mehl et al., arXiv:2010.07168). So a metal's formation energy can be about 0.1 eV too high for each Sn atom, as our fit to measured intermetallics also finds, with a wide scatter. That changes its energy above the hull only where elemental Sn is a competing phase."], "structure": {"cell": {"a": 5.098, "c": 11.829}, "sites": [["Ba", "2g", 0, 0.5, 0.2504], ["In", "1a", 0, 0, 0], ["In", "1b", 0.5, 0.5, 0], ["In", "1c", 0.5, 0.5, 0.5], ["In", "2g", 0, 0.5, 0.6306], ["In", "2g", 0, 0.5, 0.8701], ["Sn", "1d", 0, 0, 0.5]], "relaxed_in": "r²SCAN", "starting_structure": "a calculated one from the Alexandria database"}, "values": {"filled_shells": {"Ba 5p": {"electrons_per_atom": 6.0, "centre_eV": -14.53, "lower_mark_eV": -14.6, "upper_mark_eV": -14.4}, "In 5s": {"electrons_per_atom": 1.2, "centre_eV": -5.8, "lower_mark_eV": -8.7, "upper_mark_eV": -2.2}, "In 5p": {"electrons_per_atom": 2.2, "centre_eV": -3.0, "lower_mark_eV": -7.7, "upper_mark_eV": -0.7}, "Sn 5s": {"electrons_per_atom": 1.5, "centre_eV": -7.2, "lower_mark_eV": -9.5, "upper_mark_eV": -2.2}, "Sn 5p": {"electrons_per_atom": 2.7, "centre_eV": -2.98, "lower_mark_eV": -7.0, "upper_mark_eV": -0.8}}, "states_at_the_fermi_level_per_eV_per_atom": 0.27, "mean_states_per_eV_per_atom_in_ranges_from_the_fermi_level": {"−1.5 to 0 eV": 0.39, "−0.3 to 0 eV": 0.28, "0 to 0.3 eV": 0.3, "0 to 1.5 eV": 0.49}, "shares_at_the_fermi_level_percent": {"In 5p": 56, "Ba 5d": 15, "In 5s": 12, "Sn 5p": 10, "Sn 5s": 3, "the rest": 4}, "states_at_the_fermi_level_per_eV_per_atom_of_its_element": {"Ba 5d": 0.2, "In 5s": 0.047, "In 5p": 0.21, "Sn 5s": 0.091, "Sn 5p": 0.26}}, "ground_state": {"method": "r²SCAN", "program": "our DFT code", "energy_above_hull_meV_per_atom": 7, "magnetic_order": "none"}, "notes_on_the_results": {"notes": ["Within 1.5 eV of the Fermi level the density of states, per eV and atom and averaged over about 0.1 eV, is highest (0.77) at +1.00 eV. Within 1.5 eV of the Fermi level it is lowest (0.24) at −0.10 eV."]}, "run_times": {"this_property": ["Our DFT code, r²SCAN single point with density of states, 2 runs (10 atoms, 147 k-points, 1,014-point k-mesh for the density of states): 40 to 47 s each on 16 vCPUs (AMD EPYC).", "Of these, the runs added for the analysis of the shells (methods run: r²SCAN) used 11 vCPU-minutes.", "Of these, the runs added for the analysis of the Fermi level (methods run: r²SCAN) used 13 vCPU-minutes.", "A calculation may also rest on runs that weren't added for it."]}}